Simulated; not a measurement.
{"formula": "Mg5Zr", "space_group": "C2/m", "property": "electric field gradients and quadrupole couplings", "method": {"name": "r²SCAN", "program": "dft", "known_error": "In our tests on 74 crystals, 83 quadrupole couplings of various elements lay typically 10% from the measured ones, and within 25% four times in five, though small ones can be far off."}, "notes": ["The gradients are for atoms at rest. Vzz is the tensor's principal value of largest size. A coupling is the size of eQVzz/h, for the isotope's tabulated quadrupole moment Q (Stone, IAEA, INDC(NDS)-0833, 2021). A site's number counts its element's sites in the structure's order."], "caution": "Some of these results are doubtful; see the notes after them.", "structure": {"cell": {"a": 13.819, "b": 3.109, "c": 6.418, "beta": 102.88}, "sites": [["Mg", "2a", 0, 0, 0], ["Mg", "4i", 0.3329, 0, 0.1691], ["Mg", "4i", 0.3338, 0, 0.6649], ["Zr", "2c", 0, 0, 0.5]], "relaxed_in": "r²SCAN", "starting_structure": "a calculated one from the Alexandria database"}, "values": {"sites": {"Mg1": {"Vzz_1e21_V_per_m2": -1.18, "asymmetry": 0.23, "Vzz_axis": "along c (towards a neighbouring Zr)", "isotope": "25Mg", "quadrupole_coupling_size_MHz": 5.69, "highest_NQR_line_MHz": 1.69}, "Mg2": {"Vzz_1e21_V_per_m2": -0.96, "asymmetry": 0.91, "Vzz_axis": "at 90° to its shortest bond (to Mg)", "isotope": "25Mg", "quadrupole_coupling_size_MHz": 4.6, "highest_NQR_line_MHz": 1.24}, "Mg3": {"Vzz_1e21_V_per_m2": 0.78, "asymmetry": 0.4, "Vzz_axis": "at 90° to its shortest bond (to Mg)", "isotope": "25Mg", "quadrupole_coupling_size_MHz": 3.75, "highest_NQR_line_MHz": 1.09}, "Zr": {"Vzz_1e21_V_per_m2": 1.5, "asymmetry": 0.3, "isotope": "91Zr", "quadrupole_coupling_size_MHz": 6.39, "highest_NQR_line_MHz": 1.88}}}, "ground_state": {"method": "r²SCAN", "program": "dft", "energy_above_hull_meV_per_atom": 42, "magnetic_order": "none"}, "notes_on_the_results": {"notes": ["At Zr, a coarser mesh of k-points may change the gradient by up to a quarter, or by 0.04 × 10²¹ V/m² where it is small.", "Where the asymmetry is near 1, Vzz's sign and axis say little.", "The remaining notes are on the crystal's structure and ground state.", "Another structure of this formula, one from Alexandria in space group P4/mmm, lies 24 meV per atom below the crystal."]}, "run_times": {"this_property": ["r²SCAN single point with electric field gradients, 2 runs (6 atoms): 6 s (1,440 k-points) and 11 s (3,300 k-points) on 16 vCPUs (AMD EPYC)."]}}